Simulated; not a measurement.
{"material": "amorphous SiO₂/largely crystalline HfO₂ with an oxide layer of 75% Al and 25% Ho", "family": "dipole layers between amorphous silica and largely crystalline hafnia", "design": {"dopant": "Al", "codopant": "Ho", "share": 25}, "added_cations_1e14_per_cm2": {"Al": 5.44, "Ho": 1.81}, "method": "Learned potentials made this structure. NEP89 quenched the two films, and PET-MAD relaxed them, and then, with every mass set to 25 u, melted the middle of the stack at 5000 K, held it at 3200 K for 4.5 ps, cooled it to 1400 K in 9 ps and then to 100 K, and relaxed it. r²SCAN in our DFT code at 500 eV (PAW, Γ point, dipole correction) then relaxed it for up to 12 steps, towards 0.12 eV/Å. Atoms tagged 0 stayed where the potentials put them, and those tagged 2 moved as one body. The undoped stacks' and crystalline oxides' values were calculated beforehand in our DFT code, with the same PAW files. A threshold shift is the vacuum step of a blank, which is the same stack with a layer of HfO₂, less this stack's. The learned potential is poor for open 4f shells, so it melted Y in place of Ho, and only the DFT relaxation tells the two apart. There Ho is trivalent, with its 4f electrons held in the core, so their levels are left out of the gap.", "check_against_measurements": "This method missed its check: for six elements, differences between mean shifts were 0.32 V off, where 0.25 was allowed and predicting no change gives 0.44. That supports a large change's direction, and not its size. The other quantities are unchecked. Measured with Al alone, in other stacks: +40 mV for each 10¹⁴/cm² (Suarez-Segovia et al., IEEE Electron Device Letters), and +0.12 V for 0.56 nm of its oxide (Zheng et al., IEEE Transactions on Electron Devices, 2022). No measured shift was compared for Ho.", "limits": "There is no silicon channel, gate metal or fixed charge, and the layer was put at the interface by hand. The potentials have no explicit long-range electrostatics. PET-MAD's energies favour large dipoles more than r²SCAN's do, so it probably exaggerates differences between layers. The slab's free faces can set its gap. The melt's height is fixed by an assumed volume for each oxide, which the added thickness mostly repeats.", "note": "This is one small glass. Its step scatters from glass to glass by 0.6 to 1.2 V, depending on the layer, so only the mean of many is a prediction. A state's shares are as our DFT code divides it among the atoms, and another division would give other shares.", "caution": "Some of these results are doubtful; see the notes after them.", "zero_of_the_shifts": "The blank only adds HfO₂ to HfO₂, which should shift nothing, yet its vacuum step lies 0.26 ± 0.05 V from that of the stack with no layer, for an unknown cause. So the zero of these shifts is unsure by about that much, and those from the blank were mostly more negative than the measured ones.", "threshold_shift_of_all_cells_V": {"mean": 0.084, "standard_error": 0.072, "cells": 127, "mean_from_the_stack_with_no_layer": 0.348}, "r2SCAN": {"vacuum_step_hafnia_less_silica_eV": -2.651, "slab_gap_eV": 3.449, "highest_filled_state_shares": {"O": 0.95, "Si": 0.02, "Hf": 0.0, "Al": 0.01, "Ho": 0.01}, "lowest_empty_state_shares": {"O": 0.39, "Si": 0.0, "Hf": 0.6, "Al": 0.0, "Ho": 0.0}, "threshold_shift_V": 1.355, "largest_force_left_eV_per_angstrom": 0.087, "dopants": {"Al": {"effective_coordination_number": 4.07, "oxygen_bond_angstrom": 1.778, "share_of_its_oxygens_on_Si": 0.47, "share_of_its_oxygens_on_Hf": 0.47}, "Ho": {"effective_coordination_number": 4.63, "oxygen_bond_angstrom": 2.229, "share_of_its_oxygens_on_Si": 0.45, "share_of_its_oxygens_on_Hf": 0.45}}, "Si_O_Si_bridges": 42, "oxygens_on_one_Si": 12, "O_O_bonds": 0}, "structure_from_the_learned_potentials": {"cell_angstrom": [10.5, 10.5, 29.0], "elements": "O O Si O O O O Si O O O Si O O O Si O Si Si O O O O O O O Si O Si Si O O O Si O O Si O Si O Si O O O O Si O O Si O Si O O O O Si O O Si O O Si Si O O Si Si O Si Si O O O O Hf O O O O O O O O O Hf Hf O Hf Hf O O Hf O Hf O O O Hf O Hf Hf O O O O O O Hf Hf O O O Hf Hf O O Hf O Hf O O Hf O O O Hf O O O O Hf Hf O Hf O O O Hf O O O O Hf Hf Al O O Al Al Al O O O O O Ho O Ho O Al O O O Al", "tags": "10001001100001100100101100100110101011111001100111110011100001001111001122121112221222121112211211212121222122111212121122221221111222112111212111111111111111111111", "positions_angstrom": [[6.289, 9.063, 10.078], [10.329, 9.98, 5.662], [3.38, 1.358, 6.365], [6.757, 5.049, 8.559], [0.869, 9.372, 10.06], [6.169, 8.656, 5.862], [4.841, 9.188, 8.044], [6.276, 9.622, 13.982], [3.611, 6.691, 12.631], [3.032, 5.545, 5.437], [8.821, 7.913, 5.738], [7.364, 7.682, 6.405], [7.902, 3.769, 6.59], [8.208, 7.575, 10.686], [6.18, 0.728, 13.931], [0.332, 0.782, 6.48], [10.494, 8.426, 7.77], [4.249, 2.068, 9.349], [10.331, 9.633, 8.859], [9.469, 2.91, 8.586], [9.325, 4.008, 11.141], [4.723, 3.605, 9.186], [4.579, 5.979, 10.153], [5.326, 0.877, 9.6], [10.488, 4.592, 6.882], [1.016, 7.548, 5.471], [10.278, 3.524, 9.932], [3.54, 8.05, 6.099], [9.413, 3.357, 7.025], [3.287, 6.052, 11.176], [1.048, 0.801, 14.599], [0.295, 0.471, 8.084], [9.684, 2.29, 13.221], [10.304, 8.426, 6.14], [4.695, 9.039, 14.058], [1.853, 0.997, 6.045], [2.181, 8.742, 10.747], [9.452, 8.0, 13.006], [2.295, 2.969, 11.474], [7.131, 6.494, 12.777], [2.318, 1.781, 14.496], [9.912, 2.078, 6.158], [6.963, 6.157, 6.102], [6.382, 4.47, 11.175], [0.721, 4.723, 9.325], [3.625, 4.202, 6.203], [1.872, 6.428, 7.602], [2.272, 7.134, 10.478], [7.682, 8.511, 9.479], [3.592, 9.439, 10.291], [5.658, 4.802, 9.778], [0.884, 2.613, 10.737], [3.558, 1.579, 7.972], [3.666, 2.724, 5.513], [2.678, 4.549, 11.388], [4.973, 9.788, 9.524], [3.337, 2.041, 10.673], [4.324, 0.111, 5.898], [2.386, 6.914, 6.119], [5.187, 4.408, 6.57], [7.48, 7.823, 8.005], [8.042, 7.743, 12.319], [4.714, 9.126, 6.443], [2.556, 3.998, 7.426], [2.073, 9.027, 12.342], [9.388, 3.815, 12.798], [6.62, 4.958, 12.732], [2.423, 2.492, 13.047], [6.7, 4.818, 6.948], [1.29, 4.928, 7.838], [10.493, 4.752, 13.541], [8.786, 9.709, 9.318], [6.404, 5.71, 23.499], [1.154, 8.464, 21.738], [2.957, 3.49, 17.588], [1.145, 5.736, 21.547], [1.129, 9.675, 17.97], [1.0, 4.569, 17.686], [8.06, 4.161, 17.979], [4.658, 8.466, 21.726], [4.656, 0.49, 21.542], [6.404, 0.46, 23.494], [4.823, 7.383, 18.426], [2.901, 5.711, 23.493], [9.906, 9.584, 22.036], [8.152, 1.747, 23.131], [2.848, 4.455, 19.68], [8.152, 6.996, 23.128], [0.999, 0.556, 19.427], [6.467, 1.876, 19.48], [1.408, 7.184, 17.796], [4.654, 1.748, 23.125], [4.652, 3.214, 21.736], [4.861, 0.599, 19.475], [6.4, 4.984, 19.983], [9.903, 8.148, 23.563], [4.172, 1.902, 18.14], [8.17, 0.498, 19.371], [6.401, 8.151, 23.55], [4.543, 5.71, 19.469], [4.653, 7.0, 23.12], [8.261, 9.654, 17.785], [6.401, 2.901, 23.56], [6.214, 1.047, 16.623], [1.149, 3.211, 21.735], [9.901, 5.706, 23.499], [8.159, 8.46, 21.738], [9.956, 8.37, 17.921], [9.899, 4.33, 22.028], [9.9, 2.899, 23.556], [7.682, 7.06, 18.05], [9.951, 4.46, 19.821], [8.228, 5.656, 19.359], [2.9, 4.332, 22.028], [9.854, 9.745, 19.883], [2.907, 8.15, 23.55], [2.876, 8.39, 18.357], [9.907, 0.458, 23.508], [9.93, 3.089, 18.049], [2.828, 7.026, 19.859], [2.901, 2.9, 23.556], [2.906, 9.583, 22.025], [8.159, 0.485, 21.55], [4.655, 5.736, 21.543], [9.901, 6.944, 19.386], [1.152, 1.747, 23.128], [2.908, 0.459, 23.492], [6.842, 9.23, 15.507], [3.004, 10.014, 19.777], [6.367, 9.832, 19.831], [6.384, 2.902, 17.7], [6.404, 4.332, 22.03], [8.15, 3.207, 21.736], [1.15, 6.998, 23.127], [8.326, 1.674, 17.595], [2.246, 2.874, 15.672], [8.151, 5.735, 21.547], [1.149, 5.844, 19.345], [4.868, 4.346, 18.027], [9.811, 1.732, 19.608], [1.149, 0.489, 21.547], [2.347, 8.597, 14.884], [6.41, 9.583, 22.025], [6.205, 7.821, 16.977], [5.395, 1.638, 15.166], [9.96, 7.943, 16.065], [7.864, 4.099, 13.308], [4.859, 4.953, 15.306], [3.213, 8.181, 13.361], [3.628, 9.66, 15.418], [1.434, 2.138, 18.315], [5.454, 3.274, 15.79], [3.686, 0.918, 14.965], [5.734, 6.374, 15.888], [4.209, 9.293, 17.008], [1.012, 4.814, 15.391], [10.104, 3.039, 16.003], [0.081, 9.116, 14.392], [5.306, 4.743, 13.622], [7.807, 0.193, 16.393], [3.221, 5.054, 16.049], [7.086, 9.028, 12.758], [9.102, 0.278, 15.234], [9.971, 1.728, 14.811]]}, "structure_after_r2SCAN": {"cell_angstrom": [10.5, 10.5, 29.0], "elements": "O O Si O O O O Si O O O Si O O O Si O Si Si O O O O O O O Si O Si Si O O O Si O O Si O Si O Si O O O O Si O O Si O Si O O O O Si O O Si O O Si Si O O Si Si O Si Si O O O O Hf O O O O O O O O O Hf Hf O Hf Hf O O Hf O Hf O O O Hf O Hf Hf O O O O O O Hf Hf O O O Hf Hf O O Hf O Hf O O Hf O O O Hf O O O O Hf Hf O Hf O O O Hf O O O O Hf Hf Al O O Al Al Al O O O O O Ho O Ho O Al O O O Al", "tags": "10001001100001100100101100100110101011111001100111110011100001001111001122121112221222121112211211212121222122111212121122221221111222112111212111111111111111111111", "positions_angstrom": [[6.312, 9.021, 10.075], [10.329, 9.98, 5.662], [3.38, 1.358, 6.365], [6.757, 5.049, 8.559], [0.919, 9.333, 10.044], [6.169, 8.656, 5.862], [4.841, 9.188, 8.044], [6.343, 9.393, 13.664], [3.537, 6.483, 12.698], [3.032, 5.545, 5.437], [8.821, 7.913, 5.738], [7.364, 7.682, 6.405], [7.902, 3.769, 6.59], [8.221, 7.361, 10.512], [6.28, 0.489, 13.485], [0.332, 0.782, 6.48], [10.494, 8.426, 7.77], [4.304, 2.046, 9.313], [10.331, 9.633, 8.859], [9.469, 2.91, 8.586], [9.328, 3.964, 11.088], [4.723, 3.605, 9.186], [4.696, 5.927, 10.275], [5.375, 0.85, 9.565], [10.488, 4.592, 6.882], [1.016, 7.548, 5.471], [10.289, 3.518, 9.884], [3.54, 8.05, 6.099], [9.413, 3.357, 7.025], [3.324, 5.962, 11.175], [1.176, 0.545, 14.319], [0.295, 0.471, 8.084], [9.776, 2.045, 12.923], [10.304, 8.426, 6.14], [4.759, 8.885, 13.877], [1.853, 0.997, 6.045], [2.216, 8.684, 10.747], [9.615, 7.807, 12.732], [2.306, 2.905, 11.334], [7.411, 6.169, 12.694], [2.4, 1.578, 14.247], [9.912, 2.078, 6.158], [6.963, 6.157, 6.102], [6.527, 4.25, 11.057], [0.714, 4.744, 9.322], [3.625, 4.202, 6.203], [1.872, 6.428, 7.602], [2.364, 7.084, 10.469], [7.698, 8.465, 9.466], [3.637, 9.414, 10.353], [5.711, 4.744, 9.775], [0.902, 2.559, 10.607], [3.558, 1.579, 7.972], [3.666, 2.724, 5.513], [2.682, 4.474, 11.265], [5.001, 9.762, 9.529], [3.373, 1.96, 10.614], [4.324, 0.111, 5.898], [2.386, 6.914, 6.119], [5.187, 4.408, 6.57], [7.48, 7.823, 8.005], [8.187, 7.46, 12.138], [4.714, 9.126, 6.443], [2.556, 3.998, 7.426], [2.083, 8.858, 12.387], [9.409, 3.592, 12.691], [6.743, 4.698, 12.607], [2.431, 2.425, 12.895], [6.7, 4.818, 6.948], [1.29, 4.928, 7.838], [10.494, 4.531, 13.439], [8.808, 9.669, 9.382], [6.436, 5.253, 23.046], [1.186, 8.007, 21.285], [3.02, 3.107, 17.291], [1.178, 5.28, 21.094], [1.121, 9.227, 17.526], [1.049, 4.128, 17.383], [8.119, 3.738, 17.592], [4.69, 8.009, 21.273], [4.688, 0.034, 21.088], [6.436, 0.003, 23.041], [4.852, 7.044, 17.925], [2.934, 5.255, 23.04], [9.939, 9.127, 21.583], [8.184, 1.29, 22.678], [2.918, 4.089, 19.3], [8.185, 6.539, 22.675], [1.026, 0.086, 18.999], [6.478, 1.343, 18.992], [1.37, 6.708, 17.316], [4.686, 1.292, 22.672], [4.685, 2.758, 21.283], [4.852, 0.004, 18.859], [6.441, 4.598, 19.538], [9.936, 7.692, 23.11], [4.233, 1.541, 17.753], [8.185, 0.062, 18.953], [6.434, 7.695, 23.097], [4.599, 5.372, 19.024], [4.686, 6.544, 22.667], [8.224, 9.229, 17.34], [6.434, 2.444, 23.107], [6.326, 0.814, 16.115], [1.182, 2.755, 21.282], [9.933, 5.25, 23.046], [8.192, 8.004, 21.285], [9.925, 7.907, 17.525], [9.931, 3.874, 21.575], [9.932, 2.442, 23.103], [7.862, 6.673, 17.65], [9.979, 4.02, 19.42], [8.288, 5.216, 18.951], [2.932, 3.875, 21.575], [9.871, 9.272, 19.431], [2.939, 7.694, 23.096], [2.85, 7.96, 17.804], [9.939, 0.002, 23.054], [9.997, 2.643, 17.692], [2.842, 6.674, 19.35], [2.933, 2.444, 23.102], [2.939, 9.127, 21.571], [8.191, 0.028, 21.097], [4.687, 5.279, 21.09], [9.958, 6.511, 19.034], [1.184, 1.291, 22.674], [2.94, 0.003, 23.039], [6.905, 8.99, 15.174], [2.993, 9.534, 19.336], [6.424, 9.325, 19.392], [6.427, 2.533, 17.324], [6.436, 3.876, 21.577], [8.182, 2.751, 21.283], [1.183, 6.541, 22.674], [8.423, 1.24, 17.207], [2.284, 2.626, 15.444], [8.183, 5.278, 21.093], [1.18, 5.444, 18.942], [4.929, 3.982, 17.658], [9.851, 1.267, 19.232], [1.181, 0.032, 21.093], [2.568, 8.432, 14.995], [6.442, 9.127, 21.572], [6.401, 7.562, 16.678], [5.547, 1.493, 14.673], [10.013, 7.576, 15.653], [7.872, 3.728, 13.257], [4.915, 4.752, 15.045], [3.263, 8.007, 13.377], [3.849, 9.606, 15.306], [1.499, 1.7, 17.97], [5.534, 3.057, 15.432], [3.818, 0.777, 14.642], [5.863, 6.159, 15.568], [4.389, 9.328, 16.96], [1.098, 4.606, 15.205], [10.177, 2.696, 15.683], [0.223, 8.868, 14.121], [5.342, 4.565, 13.363], [7.898, -0.114, 15.99], [3.291, 4.824, 15.796], [7.163, 8.688, 12.534], [9.218, -0.05, 14.853], [10.078, 1.423, 14.475]]}, "notes_on_the_results": {"known_limit": "Where our DFT code holds a lanthanide's 4f shell in the core, it uses pslibrary's PAW files with an added f projector. That projector was set by agreement with VASP, so a repeat in VASP isn't wholly independent. "}, "run_times": ["melt and quench of 2 cells with the learned potential PET-MAD, 64 runs (164 atoms): 3,241 to 6,886 s each on 4 vCPUs (AMD EPYC, Intel Xeon).", "r²SCAN relaxation in our DFT code, 128 runs (164 atoms): 120 to 968 s each on 16 vCPUs (AMD EPYC, Intel Xeon).", "HSE06 single point in our DFT code, 4 runs (164 atoms): 566 to 756 s each on 16 vCPUs (AMD EPYC, Intel Xeon)."]}